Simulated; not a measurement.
{"formula": "Cu4Sb", "space_group": "I4/m", "property": "Mössbauer parameters", "of": {"nucleus": "121Sb"}, "method": {"name": "r²SCAN", "program": "dft", "known_error": "In our tests its isomer shifts missed 16 measured ones by 0.5 mm/s on average, and its quadrupole couplings missed 83 measured ones of various elements, three of them Sb's, by 10% in the median."}, "notes": ["The parameters are for atoms at rest. Velocities are for the γ ray of 37.13 keV. The coupling is eQVzz, for the ground level's tabulated quadrupole moment Q of −543 mb (Stone, IAEA, INDC(NDS)-0833, 2021).", "The isomer shift is against InSb, from the density at the nucleus by a straight line that is fitted to the measured shifts of 16 sites. In our tests that line put InSb itself at +0.47 mm/s, and not at zero. How well it ranks similar crystals hasn't been tested.", "Spin–orbit coupling is left out, which can move the gradients at and beside Sb. In our tests it moved some heavy elements' by next to nothing, and Bi's in Bi₂Se₃ by over half."], "values": {"sites": {"Sb": {"isomer_shift_mm_per_s": 0.78, "quadrupole_coupling_mm_per_s": 1.54, "Vzz_1e21_V_per_m2": -3.5, "asymmetry": 0, "Vzz_axis": "along c"}}}, "structure": {"cell": {"a": 6.043, "c": 3.774}, "sites": [["Cu", "8h", 0.1864, 0.4029, 0], ["Sb", "2a", 0, 0, 0]], "relaxed_in": "r²SCAN", "starting_structure": "a calculated one from the Alexandria database"}, "ground_state": {"method": "r²SCAN", "program": "dft", "energy_above_hull_meV_per_atom": 104, "magnetic_order": "none"}, "notes_on_the_results": {"notes": ["By Löwdin's projections, Sb's valence shell holds 1.72 s and 3.99 p electrons, of which the p orbital along the axis of Vzz holds 1.34 electrons, and the two across it 1.32 each on average. These counts move charge from anions to cations, so they compare only between sites with like neighbours, and to about 0.03 electron. In our tests an imbalance of under 0.2 electron followed the gradient poorly. In a few test crystals an s electron was worth about −19 mm/s of shift, and a p electron +1."]}, "run_times": {"this_property": ["r²SCAN single point with electric field gradients (5 atoms, 6,000 k-points): 8 s on 16 vCPUs (AMD EPYC).", "r²SCAN single point with electric field gradients (5 atoms, 2,916 k-points): 31 s on 4 vCPUs (Intel Xeon).", "r²SCAN single point (5 atoms, 1,296 k-points): 25 s on 4 vCPUs (Intel Xeon).", "Together these used 5.9 vCPU-minutes."]}}